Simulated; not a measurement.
{"formula": "Tl2Pb(SeO4)2", "space_group": "R-3m", "property": "surface energy and band edges", "of": {"face": "(1 0 -1 1)", "termination": "half a plane of Pb, with Tl at 0.97 Å beneath it as cut"}, "method": {"name": "r²SCAN+rVV10 on a slab, with HSE06 for the band edges that are marked so", "program": "dft", "known_error": "In our tests on ten faces, ionisation energies were on average 0.4 eV off in HSE06 and 0.8 in r²SCAN, and up to 1.1 and 1.7 too low (MgO), and seven faces' affinities 0.3 and 0.4 eV off on average, and up to 0.9 and 1.2; the surface energy is untested."}, "notes": ["The cut leaves half of one plane on each side, and a face that ends in a whole plane can have very different values.", "The cut breaks 14.0 Tl–O (3.01 to 3.03 Å) and 7.0 Pb–O (2.62 Å) bonds per nm², for the two new faces together.", "The slab is bare and stoichiometric. A learned potential (PET-OMat) chose its cut and starting positions, from which r²SCAN+rVV10 relaxed it, with its middle held. A reconstruction may have been missed.", "The remaining notes are on the crystal's structure and ground state.", "The gap in r²SCAN+rVV10 is typically 20 to 30% too narrow, by our tests.", "With spin–orbit coupling a gap in r²SCAN+rVV10 is usually too narrow, so it needn't be nearer the real one than the gap without."], "caution": "Some of these results are doubtful; see the notes after them.", "structure": {"cell": {"a": 5.724, "c": 21.971}, "sites": [["Tl", "6c", 0, 0, 0.2002], ["Pb", "3a", 0, 0, 0], ["Se", "6c", 0, 0, 0.3965], ["O", "6c", 0, 0, 0.3218], ["O", "18h", 0.157, 0.843, 0.5779]], "relaxed_in": "r²SCAN+rVV10", "starting_structure": "a calculated one from the Materials Cloud three-dimensional crystals database, as copied in the data set Massive Atomic Diversity", "slab": {"atoms": 130, "thickness_A": 24.2, "surface_cell": {"a": 8.03, "b": 11.41, "gamma": 110.3}}}, "values": {"surface_energy_J_per_m2": 0.39, "ionisation_energy_eV": 6.3, "electron_affinity_eV": 2.37, "ionisation_energy_hse06_eV": 6.75, "electron_affinity_hse06_eV": 1.89, "gap_at_face_eV": 3.93, "tensile_surface_stress_averaged_over_directions_N_per_m": 0.3, "outer_atoms_move_out_from_slab_middle_A": {"Pb": -0.56}}, "ground_state": {"method": "r²SCAN+rVV10", "program": "dft", "energy_above_hull_meV_per_atom": 0, "magnetic_order": "none"}, "notes_on_the_results": {"notes": ["Relaxed in a learned potential, the crystal itself gains a little by distorting, which may have lowered this surface energy by up to 0.02 J/m².", "The values leave out spin–orbit coupling, which takes the crystal's gap from 3.93 to 3.70 eV, and can move both band edges."]}, "run_times": {"this_property": ["The learned potential PET-OMat, first guess at the structure, which DFT may not use (13 atoms): 10 s on 4 vCPUs (AMD EPYC).", "The learned potential PET-OMat, screening and relaxations of candidate slabs, 3 runs (at most 128 atoms): from 1.9 min (1 face) to 5.6 min (12 faces) on 16 vCPUs (AMD EPYC), summing to 11 min.", "r²SCAN+rVV10 relaxation in a fixed cell, 6 runs (cell with vacuum): from 13 s (26 atoms, 9 k-points, 5 steps) to 92 s (130 atoms, 4 k-points, 7 steps) on 16 vCPUs, summing to 4.5 min.", "r²SCAN+rVV10 single point, 5 runs: from 8 s (13 atoms, 4×4×4 k-mesh) to 22 s (26 atoms, 30 k-points) on 4 vCPUs (AMD EPYC), summing to 71 s.", "r²SCAN+rVV10 single point, 7 runs (cell with vacuum): from 11 s (39 atoms, 16 k-points) to 65 s (130 atoms, 6 k-points) on 16 vCPUs (AMD EPYC), summing to 3.5 min.", "r²SCAN+rVV10 single point with band energies, 3 runs (cell with vacuum): from 19 s (39 atoms, 16 k-points, bands at 12 k-points) to 2.9 min (130 atoms, 6 k-points, bands at 17 k-points) on 16 vCPUs (AMD EPYC), summing to 4.3 min.", "r²SCAN+rVV10 single point with band energies, 2 runs (13 atoms, bands at 1 k-point): 6 s (25 k-points) and 8 s (49 k-points) on 4 vCPUs (AMD EPYC).", "HSE06 single point with band energies (13 atoms, 25 k-points, bands at 7 k-points): 17 s on 16 vCPUs (Intel Xeon).", "HSE06 single point, 3 runs (cell with vacuum): from 20 s (26 atoms, 9 k-points) to 3.0 min (78 atoms, 4 k-points) on 16 vCPUs (AMD EPYC), summing to 4.5 min.", "Together these used 7.7 vCPU-hours.", "These runs were for 3 cuts of its faces together."]}}